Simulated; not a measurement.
{"formula": "RhTe", "space_group": "P6_3/mmc", "property": "orbital make-up of the electronic states", "method": {"name": "r²SCAN, with Löwdin's projections of the states", "program": "our DFT code", "known_error": "In our tests on 61 crystals, our DFT code and VASP agreed within 0.05 eV on a centre and 1 point on a share nine times in ten, but another choice of orbitals often changes a share by 10 to 60% of itself, and typically moves a centre by 0.1 eV, or by 0.3 for an early metal's d and 0.7 for a metal's p."}, "notes": ["Our DFT code projects the states on free atoms' orbitals, made orthogonal by Löwdin's method, and our own script averages over energy, so counts and shares are approximate.", "A shell's centre is the mean energy of the middle 80% of its filled states, over all its element's atoms, and its marks are the means around their 10% and 90% points. Its count includes its share of the bonds, so a formally empty shell has one too.", "Energies are from the Fermi level, and states are counted down to −12 eV, or −17 for Te 5s and Te 5p. A shell may have gaps between its marks, so its centre is a mean and needn't be a level. Weight in a distant band can pull a mark far out, and the centre too.", "Densities of states are of both spins, and are converged to about 5%, except beside narrow peaks and in dips. Those at the Fermi level are averaged over about 0.1 eV, so beside a steep edge they take in its tail.", "The rest of the states lies in shells that aren't named, such as most elements' outer s, or in no orbital, as between the atoms. Most metals' empty p shells aren't projected on, so their neighbours' counts and shares take in part of that weight.", "These states are calculated without spin–orbit coupling, which would split Te 5p.", "The remaining notes are on the crystal's structure and ground state.", "A real form can lie above another if it is made at high pressure or temperature. DFT can also misrank two forms, as r²SCAN puts rutile above anatase, and hcp Co above bcc."], "structure": {"cell": {"a": 4.021, "c": 5.708}, "sites": [["Rh", "2a", 0, 0, 0], ["Te", "2c", "1/3", "2/3", 0.25]], "relaxed_in": "r²SCAN", "starting_structure": "a measured one from the Crystallography Open Database"}, "values": {"filled_shells": {"Rh 4d": {"electrons_per_atom": 8.3, "centre_eV": -2.72, "lower_mark_eV": -5.2, "upper_mark_eV": -1.0}, "Te 5s": {"electrons_per_atom": 1.8, "centre_eV": -12.62, "lower_mark_eV": -13.5, "upper_mark_eV": -8.2}, "Te 5p": {"electrons_per_atom": 4.0, "centre_eV": -4.68, "lower_mark_eV": -6.6, "upper_mark_eV": -1.3}}, "states_at_the_fermi_level_per_eV_per_atom": 0.58, "mean_states_per_eV_per_atom_in_ranges_from_the_fermi_level": {"−1.5 to 0 eV": 0.72, "−0.3 to 0 eV": 0.54, "0 to 0.3 eV": 0.68, "0 to 1.5 eV": 0.57}, "shares_at_the_fermi_level_percent": {"Rh 4d": 58, "Te 5p": 30, "Te 5s": 7, "the rest": 4}, "states_at_the_fermi_level_per_eV_per_atom_of_its_element": {"Rh 4d": 0.67, "Te 5s": 0.086, "Te 5p": 0.35}}, "ground_state": {"method": "r²SCAN", "program": "our DFT code", "energy_above_hull_meV_per_atom": 54, "magnetic_order": "none"}, "notes_on_the_results": {"notes": ["Within 1.5 eV of the Fermi level the density of states, per eV and atom and averaged over about 0.1 eV, is highest (1.14) at the lower end of that range. Within 1.5 eV of the Fermi level it is lowest (0.33) at +0.75 eV.", "The remaining notes are on the crystal's structure and ground state.", "The crystal lies 54 meV per atom above another structure of this formula, one built by analogy with a form of Rh₂SnTe, in space group P2_1/c."]}, "run_times": {"this_property": ["Our DFT code, r²SCAN single point with density of states (4 atoms, 600 k-points, 4,332-point k-mesh for the density of states): 10 s on 4 vCPUs (AMD EPYC)."]}}